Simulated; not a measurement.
{"formula": "AgAlTeSe", "space_group": "I2_12_12_1", "property": "surface energy and band edges", "of": {"face": "(0 1 1)", "terminations": ["Ag, with Te at 0.61 Å beneath it as cut", "Se, with Al at 0.51 Å beneath it as cut"]}, "method": {"name": "r²SCAN+rVV10 on a slab, with HSE06 for the band edges that are marked so", "program": "dft", "known_error": "In our tests on ten faces, ionisation energies were on average 0.4 eV off in HSE06 and 0.8 in r²SCAN, and up to 1.1 and 1.7 too low (MgO), and seven faces' affinities 0.3 and 0.4 eV off on average, and up to 0.9 and 1.2; the surface energy is untested."}, "notes": ["The cut breaks 5.1 Ag–Se (2.69 Å), 2.5 Ag–Te (2.76 Å) and 2.5 Al–Te (2.60 Å) bonds per nm², for the two new faces together.", "The slab's two sides differ, so its energy and stress are their means, and any pair of numbers is in the order of the terminations.", "The slab is bare and stoichiometric. A learned potential (PET-OMat) chose its cut and starting positions, from which r²SCAN+rVV10 relaxed it, with its middle held. A reconstruction may have been missed.", "The remaining notes are on the crystal's structure and ground state.", "r²SCAN+rVV10 puts Cu's and Ag's filled d levels too high, so such a compound's gap is typically 0.6 to 1.1 eV too narrow, and can close.", "With spin–orbit coupling a gap in r²SCAN+rVV10 is usually too narrow, so it needn't be nearer the real one than the gap without."], "caution": "Some of these results are doubtful; see the notes after them.", "structure": {"cell": {"a": 6.078, "b": 6.281, "c": 11.382}, "sites": [["Ag", "4c", 0, 0.25, 0.1107], ["Al", "4c", 0, 0.25, 0.6164], ["Te", "4a", 0.7328, 0, 0.25], ["Se", "4b", 0.25, 0.9593, 0]], "relaxed_in": "r²SCAN+rVV10", "starting_structure": "a calculated one, made by putting other elements into a structure from the Materials Project or the Crystallography Open Database and relaxing it with the learned potential PET-OMat", "slab": {"atoms": 32, "thickness_A": 22.0, "surface_cell": {"a": 6.08, "b": 7.18, "gamma": 64.9}}}, "values": {"mean_surface_energy_J_per_m2": 0.43, "ionisation_energy_eV": [5.56, 5.82], "electron_affinity_eV": [3.97, 4.24], "ionisation_energy_hse06_eV": [5.86, 6.15], "electron_affinity_hse06_eV": [3.79, 4.08], "mean_tensile_surface_stress_averaged_over_directions_N_per_m": 0.2, "outer_atoms_move_out_from_slab_middle_A": [{"Ag": -0.99}, {"Se": -0.18}]}, "ground_state": {"method": "r²SCAN+rVV10", "program": "dft", "energy_above_hull_meV_per_atom": 27, "magnetic_order": "none"}, "notes_on_the_results": {"notes": ["Relaxing forms new Ag–Ag bonds of 2.92 Å.", "It moves Ag atoms by up to 1.4 Å, so the values are of a face that has rearranged, and may no longer end as it was cut.", "The values leave out spin–orbit coupling, which takes the crystal's gap from 1.59 to 1.45 eV, and can move both band edges."]}, "run_times": {"this_property": ["The learned potential PET-OMat, first guess at the structure, which DFT may not use (8 atoms): 8 s on 4 vCPUs (AMD EPYC).", "The learned potential PET-OMat, screening and relaxations of candidate slabs, 3 runs (at most 128 atoms): from 56 s (1 face) to 4.3 min (14 faces) on 16 vCPUs, summing to 6.6 min.", "r²SCAN+rVV10 single point, 9 runs (cell with vacuum): from 20 s (24 atoms, 9 k-points) to 34 s (32 atoms, 12 k-points) on 16 vCPUs (AMD EPYC), summing to 4.0 min.", "r²SCAN+rVV10 single point, 6 runs: from 13 s (8 atoms, 54 k-points) to 30 s (24 atoms, 4 k-points, cell with vacuum) on 4 vCPUs (AMD EPYC), summing to 2.2 min.", "r²SCAN+rVV10 relaxation in a fixed cell, 6 runs (9 k-points, cell with vacuum): from 33 s (24 atoms, 5 steps) to 58 s (40 atoms, 5 steps) on 16 vCPUs (AMD EPYC), summing to 4.1 min.", "r²SCAN+rVV10 single point with band energies, 3 runs (bands at 20 k-points, cell with vacuum): from 55 s (32 atoms, 12 k-points) to 68 s (40 atoms, 9 k-points) on 16 vCPUs (AMD EPYC), summing to 3.0 min.", "r²SCAN+rVV10 single point with band energies, 2 runs (8 atoms, bands at 1 k-point): 10 s (48 k-points) and 12 s (32 k-points) on 4 vCPUs (AMD EPYC).", "HSE06 single point with band energies (8 atoms, 48 k-points, bands at 3 k-points): 38 s on 16 vCPUs (AMD EPYC).", "HSE06 single point, 3 runs (24 atoms, 4 k-points, cell with vacuum): 5.2 to 6.2 min each on 16 vCPUs (AMD EPYC), summing to 18 min.", "Together these used 9.8 vCPU-hours.", "These runs were for 3 cuts of its faces together."]}}